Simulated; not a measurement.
{"film": "amorphous InGaZnO₄ of low density (5.53 g/cm³)", "defect": "none", "method": "Plane-wave PAW DFT in VASP 6.6.1, with the potentials In_d, Ga_d_GW, Zn, O and H, at 450 eV, in a periodic amorphous cell of about 72 metal atoms, made self-consistent at the one k-point (¼, ¼, ¼). Each run begins with a rough one in PBEsol, which in a charged cell gives a BRMIX warning, as it starts from neutral atoms. Every run is a single point at a structure that r²SCAN relaxed in our DFT code, in a cell that a learned potential had quenched. r²SCAN and LAK are meta-GGAs, and HSE06 is a screened hybrid. A shift is a core electron's binding energy, as XPS sees it, less its element's mean in the perfect cell. An initial-state shift has no hole, and is that of the depth of r²SCAN's 1s level, for the metals too. A shift with the hole comes from the cost in total energy of taking an electron from one atom's O 1s, In 3d, Ga 2p or Zn 2p shell and out of the cell, while the valence electrons relax, without spin, and the atoms and the other core electrons are held. That cost less the 1s level's depth is set against its mean over eight O, or two atoms of that metal, drawn at random from the perfect cell, and the difference is added to the initial-state shift. So a cell's drawn atoms of one element have the same mean shift in every method, and the methods' agreement on the metals is partly by construction. The crystals were relaxed in r²SCAN in VASP, and then run likewise. In, Ga and Zn count as bonded to O within 2.65, 2.35 and 2.5 Å, and to H within 2.45, 2.2 and 2.25, and H to O within 1.3.", "film's_making": "The film is modelled by 8 cubic, periodic and stoichiometric cells of 168 atoms, with no surface and no hydrogen of their own. A learned potential cooled each from a melt, at 10 K/ps from 1,900 to 700 K, in a swollen box that it then released, which left it less dense, with wider voids. r²SCAN relaxed the cells to zero pressure, though a cube keeps a shear stress of about 1 GPa, and aged them: it put a vacancy (neutral, and +2) or a proton at each O, or a hydride beside each metal atom, relaxed, undid that and relaxed again, and kept any form that was over 0.04 eV lower with no O–O or metal–metal bond. A wider search can still find lower ones. A sputtered or ALD film isn't made so, and its structure may differ.", "known_errors": "An initial-state shift can have the wrong sign beside a defect: in our first 450 or so defects, r²SCAN's hole added 0.4 to 1.0 eV at a hydroxyl, and took 0.3 to 1.0 eV from a metal with trapped electrons, 0.2 ± 0.1 from a hydride's metal and 0.1 ± 0.2 from an O beside a vacancy. Beside a charged defect that was alone, with no free carriers, the shifts would be roughly 0.2 eV higher for each positive charge and lower for each negative one, which can be 100% of them, and that isn't added. The few drawn atoms leave the zero of the shifts with a hole unsure by about 0.04 eV, or 8% of a shift of 0.5 eV. In five defects' cells, a cutoff of 600 eV or four k-points moved r²SCAN's shifts by at most 0.01 eV, or 2% of their mean size. Between gases, such shifts were within about 5% of those of PySCF with all electrons, though each metal had only two or three gases. No larger cell was tried, and no second code has repeated a film.", "lab_check": "Against hydroxyls' measured O 1s shifts in eight crystalline hydroxides and oxyhydroxides, r²SCAN's were 14% (0.16 eV) off on average, mostly too small, which passes our bar of 25%. LAK's and HSE06's were 12% off. In amorphous InGaZnO₄, ZnGa₂O₄ and ZnAl₂O₄, seven separations of O 1s from a metal's line, less the same in that metal's own oxide, were 92% (0.23 eV) off in r²SCAN, which misses that bar, though the sources themselves scatter by 0.1 to 0.3 eV. The shifts of metal–metal bonds in GaSe and InSe had the right sign and were 33% too small, but are too few for a test. No shift at a vacancy or a hydride was checked.", "summary_of": "XPS shifts", "density_g/cm³": 5.53, "cells": 8, "the Ga 2p shift of an atom drawn at random, with the hole, in eV": {"values": 16, "mean": {"r²SCAN": 0.01, "LAK": 0.01, "HSE06": 0.01}, "standard_deviation": {"r²SCAN": 0.3, "LAK": 0.31, "HSE06": 0.31}, "least": {"r²SCAN": -0.7, "LAK": -0.71, "HSE06": -0.73}, "most": {"r²SCAN": 0.5, "LAK": 0.52, "HSE06": 0.5}, "mean_by_the_atom's_neighbours,_or_for_a_hydroxyl's_H_by_its_O's": {"4 O (13 values)": {"r²SCAN": 0.01, "LAK": 0.0, "HSE06": 0.0}, "5 O (3 values)": {"r²SCAN": 0.02, "LAK": 0.05, "HSE06": 0.02}}}, "the In 3d shift of an atom drawn at random, with the hole, in eV": {"values": 16, "mean": {"r²SCAN": 0.01, "LAK": 0.01, "HSE06": 0.01}, "standard_deviation": {"r²SCAN": 0.19, "LAK": 0.18, "HSE06": 0.2}, "least": {"r²SCAN": -0.44, "LAK": -0.42, "HSE06": -0.45}, "most": {"r²SCAN": 0.31, "LAK": 0.31, "HSE06": 0.33}, "mean_by_the_atom's_neighbours,_or_for_a_hydroxyl's_H_by_its_O's": {"5 O (6 values)": {"r²SCAN": 0.05, "LAK": 0.05, "HSE06": 0.07}, "6 O (10 values)": {"r²SCAN": -0.01, "LAK": -0.01, "HSE06": -0.02}}}, "the O 1s shift of an atom drawn at random, with the hole, in eV": {"values": 64, "mean": {"r²SCAN": 0.01, "LAK": 0.01, "HSE06": 0.01}, "standard_deviation": {"r²SCAN": 0.36, "LAK": 0.36, "HSE06": 0.37}, "least": {"r²SCAN": -0.79, "LAK": -0.83, "HSE06": -0.85}, "most": {"r²SCAN": 0.87, "LAK": 0.87, "HSE06": 0.9}, "mean_by_the_atom's_neighbours,_or_for_a_hydroxyl's_H_by_its_O's": {"Ga2Zn (5 values)": {"r²SCAN": 0.17, "LAK": 0.18, "HSE06": 0.17}, "GaZn2 (5 values)": {"r²SCAN": -0.21, "LAK": -0.22, "HSE06": -0.25}, "GaZn3 (4 values)": {"r²SCAN": 0.18, "LAK": 0.16, "HSE06": 0.17}, "In2Ga (4 values)": {"r²SCAN": -0.09, "LAK": -0.07, "HSE06": -0.07}, "In2GaZn (5 values)": {"r²SCAN": 0.17, "LAK": 0.18, "HSE06": 0.17}, "In2Zn2 (5 values)": {"r²SCAN": -0.24, "LAK": -0.25, "HSE06": -0.26}, "In4 (4 values)": {"r²SCAN": -0.11, "LAK": -0.11, "HSE06": -0.08}, "InGa2 (6 values)": {"r²SCAN": 0.13, "LAK": 0.14, "HSE06": 0.15}, "InGaZn (10 values)": {"r²SCAN": -0.13, "LAK": -0.14, "HSE06": -0.14}, "InGaZn2 (4 values)": {"r²SCAN": 0.28, "LAK": 0.27, "HSE06": 0.29}}}, "the Zn 2p shift of an atom drawn at random, with the hole, in eV": {"values": 16, "mean": {"r²SCAN": 0.0, "LAK": 0.0, "HSE06": 0.0}, "standard_deviation": {"r²SCAN": 0.21, "LAK": 0.22, "HSE06": 0.21}, "least": {"r²SCAN": -0.38, "LAK": -0.39, "HSE06": -0.39}, "most": {"r²SCAN": 0.35, "LAK": 0.35, "HSE06": 0.35}, "mean_by_the_atom's_neighbours,_or_for_a_hydroxyl's_H_by_its_O's": {"4 O (13 values)": {"r²SCAN": 0.01, "LAK": 0.0, "HSE06": 0.01}, "5 O (3 values)": {"r²SCAN": -0.02, "LAK": 0.0, "HSE06": -0.01}}}, "the binding energy of O 1s less Ga 2p's, less the same in crystalline β-Ga₂O₃, in eV": {"values": 8, "mean": {"r²SCAN": -0.27, "LAK": -0.24, "HSE06": -0.27}, "standard_deviation": {"r²SCAN": 0.08, "LAK": 0.07, "HSE06": 0.07}, "least": {"r²SCAN": -0.39, "LAK": -0.34, "HSE06": -0.38}, "most": {"r²SCAN": -0.17, "LAK": -0.14, "HSE06": -0.19}}, "the binding energy of O 1s less In 3d's, less the same in crystalline In₂O₃, in eV": {"values": 8, "mean": {"r²SCAN": 0.18, "LAK": 0.18, "HSE06": 0.15}, "standard_deviation": {"r²SCAN": 0.1, "LAK": 0.1, "HSE06": 0.1}, "least": {"r²SCAN": 0.02, "LAK": 0.02, "HSE06": -0.03}, "most": {"r²SCAN": 0.26, "LAK": 0.29, "HSE06": 0.23}}, "the binding energy of O 1s less Zn 2p's, less the same in crystalline ZnO, in eV": {"values": 8, "mean": {"r²SCAN": -0.31, "LAK": -0.28, "HSE06": -0.27}, "standard_deviation": {"r²SCAN": 0.11, "LAK": 0.11, "HSE06": 0.11}, "least": {"r²SCAN": -0.45, "LAK": -0.43, "HSE06": -0.4}, "most": {"r²SCAN": -0.12, "LAK": -0.09, "HSE06": -0.1}}}